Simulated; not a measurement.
{"formula": "CsCeVS4", "space_group": "P2_1/m", "property": "magnetic ground state among collinear orders", "method": {"name": "r²SCAN+rVV10", "program": "dft", "known_error": "On compounds of Ce, Yb and the actinides in our tests, it told rightly whether a magnet has a net moment or is an antiferromagnet in 29 of 41, and gave moments to 30 of 43 that have no magnetic order. Its competing phases and elements may have used any of our builds. Put on one zero, their energies agreed within 0.13 meV per atom in nine of ten, but about one magnetic run in fifty ended in another state."}, "notes": ["The moments are spins alone, and a site's is that within a sphere whose radius is about 0.4 of its atom's shortest bond.", "A label such as S1 counts that element's sites, in the structure's order.", "r²SCAN leaves the 4f electron of trivalent Ce at the Fermi level, which can make an insulator a metal. A partly filled 4f shell has several states in r²SCAN, and a calculation can end in one that is up to 0.1 eV per atom above the lowest.", "Beside the open 4f shell of trivalent Ce, Eu or Yb, the gap in r²SCAN+rVV10 usually opens at the 4f levels, and was 4 to 8 times too narrow in our tests on five oxides.", "The moment on Ce is the spin alone, without the orbital moment, which opposes the spin and is usually larger."], "caution": "Some of these results are doubtful; see the notes after them.", "structure": {"cell": {"a": 6.664, "b": 6.672, "c": 9.361, "beta": 108.46}, "sites": [["Cs", "2e", 0.2399, 0.25, 0.442], ["Ce", "2e", 0.2732, 0.25, 0.9547], ["V", "2e", 0.7241, 0.25, 0.8348], ["S", "2e", 0.9095, 0.25, 0.681], ["S", "2e", 0.9152, 0.25, 0.0709], ["S", "4f", 0.4937, 0.5004, 0.7987]], "relaxed_in": "r²SCAN+rVV10", "starting_structure": "a calculated one from the Alexandria database"}, "values": {"magnetic_order": "ferromagnetic", "kind_of_order_is_decided_in_this_method": false, "net_moment_μB_per_formula_unit": 2.0, "magnetisation_T": 0.12, "site_moments_μB": {"Ce": 0.98, "V": 0.85, "S1": -0.04}, "list_of_orders": [{"order": "parallel spins", "energy_meV_per_magnetic_atom": 0}, {"order": "spins opposed in none of the V–V pairs at 5.20 Å, all at 6.89 Å and none of the Ce–Ce pairs at 4.40 Å", "energy_meV_per_magnetic_atom": 0.1}, {"order": "spins opposed in half of the V–V pairs at 5.20 Å, half at 6.89 Å and half of the Ce–Ce pairs at 4.40 Å", "energy_meV_per_magnetic_atom": 2.3}, {"order": "spins opposed in all of the V–V pairs at 5.20 Å, all at 6.89 Å and all of the Ce–Ce pairs at 4.40 Å", "energy_meV_per_magnetic_atom": 4.0}, {"order": "Ce opposed to V", "energy_meV_per_magnetic_atom": 29}]}, "ground_state": {"method": "r²SCAN+rVV10", "program": "dft", "energy_above_hull_meV_per_atom": 69}, "notes_on_the_results": {"notes": ["By their coarse meshes of k-points, the list's energies can be several meV off.", "The magnetic order is undecided, since the lowest states are too close to rank with confidence. One of them has opposed spins and no net moment, and the values are for another.", "This is the lowest state found from 23 collinear starts. The list's distances and energies, per Ce or V atom, are from rougher runs with fewer k-points, on the structure relaxed from parallel spins. With the full k-points, and relaxed only where that promised a gain, the best other state lies 0.1 meV per Ce or V atom higher. The list leaves out further states, from +4.4 up."]}}